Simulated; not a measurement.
{"series": "recombinative desorption, as the reaction changes (crystal: Ge; face: (001)-2×1; cover of the other sites: H; site: neighbouring atoms of two dimers in one row; strain: strained by −3.0% in its plane)", "what_changes": "the reaction", "about": "These values are gathered from the members' own records, and the series may have further members that aren't given here. A pair of members is compared in the methods that have both. The methods disagree on it if two put it in opposite orders, each by more than any stated margin, and it's otherwise too close to tell if one is within that margin. Signs are counted likewise. A percentage is null where the mean size is within the margin. Agreement between methods doesn't show that they're right.", "quantities": [{"quantity": "the barrier from the lowest earlier minimum on the surface to the saddle, in eV", "methods_and_checks": ["Plane-wave PAW DFT on slabs in the DFT code, with no zero-point terms. A learned potential proposed the structures, r²SCAN+rVV10 converged them, and any other method is a single point on those. This sort of step missed our check against measurements. Against 6 measured barriers to the desorption of H₂ from Si, Ge and diamond, and of HCl and HBr from Ge, with zero-point terms added and the lowest of our mechanisms for each, r²SCAN+rVV10 was off by 0.33 eV on average (15% of their mean size), and too high in 4. On the same structures the error was 0.34 eV (15%) in HSE06-D3(BJ), 0.43 eV (19%) in rev-vdW-DF2, 0.49 eV (21%) in RPBE. Of 8 differences over 0.3 eV between those cases, r²SCAN+rVV10 had the right sign in 8, and was off by 0.63 eV (39%) on average. Most of the references rest on desorption peaks with an assumed prefactor, and are uncertain by about 15%. The largest misses, on diamond, are each for one mechanism. RPBE has no dispersion term, so can put a state that dispersion binds, as it does a large adsorbed molecule, far too high. The methods' agreement is therefore also counted without it. A value “on a cluster” is a hybrid's on the slab, corrected to the named method on a cluster that is cut from it, and so isn't independent of that hybrid's."], "members": [{"member": "Cl* + H* → HCl(g), at neighbouring atoms of two dimers in one row (Ge–Cl and Ge–H)", "note": "Its own record lists a doubt. Its saddle is very loose, or another motion's.", "r²SCAN+rVV10": 2.04, "HSE06-D3(BJ)": 2.01, "rev-vdW-DF2": 1.62, "RPBE": 1.64, "ωB97M-V on a cluster": 2.07}, {"member": "H* + H* → H₂(g), at neighbouring atoms of two dimers in one row (Ge–H and Ge–H)", "r²SCAN+rVV10": 1.66, "HSE06-D3(BJ)": 1.7, "rev-vdW-DF2": 1.26, "RPBE": 1.31}], "agreement": {"margin": 0.03, "all methods but RPBE and ωB97M-V on a cluster": {"on_each_member's_sign": {"agree": 2, "disagree": 0}, "on_each_pair's_order": {"agree": 1, "disagree": 0}}, "all methods": {"on_each_member's_sign": {"agree": 2, "disagree": 0}, "on_each_pair's_order": {"agree": 1, "disagree": 0}}, "HSE06-D3(BJ) against r²SCAN+rVV10": {"on_each_member's_sign": {"agree": 2, "disagree": 0}, "on_each_pair's_order": {"agree": 1, "disagree": 0}, "mean_difference": 0.005, "mean_absolute_difference_as_percent_of_the_mean_size": 1.9, "mean_absolute_difference_in_changes_between_members_as_percent_of_their_mean_size": 18.4}, "rev-vdW-DF2 against r²SCAN+rVV10": {"on_each_member's_sign": {"agree": 2, "disagree": 0}, "on_each_pair's_order": {"agree": 1, "disagree": 0}, "mean_difference": -0.41, "mean_absolute_difference_as_percent_of_the_mean_size": 22.2, "mean_absolute_difference_in_changes_between_members_as_percent_of_their_mean_size": 5.3}, "RPBE against r²SCAN+rVV10": {"on_each_member's_sign": {"agree": 2, "disagree": 0}, "on_each_pair's_order": {"agree": 1, "disagree": 0}, "mean_difference": -0.375, "mean_absolute_difference_as_percent_of_the_mean_size": 20.3, "mean_absolute_difference_in_changes_between_members_as_percent_of_their_mean_size": 13.2}}}, {"quantity": "the largest rise on the whole way from the reactants to the products, any desorption included, in eV", "methods_and_checks": ["Plane-wave PAW DFT on slabs in the DFT code, with no zero-point terms. A learned potential proposed the structures, r²SCAN+rVV10 converged them, and any other method is a single point on those. This sort of step missed our check against measurements. Against 6 measured barriers to the desorption of H₂ from Si, Ge and diamond, and of HCl and HBr from Ge, with zero-point terms added and the lowest of our mechanisms for each, r²SCAN+rVV10 was off by 0.33 eV on average (15% of their mean size), and too high in 4. On the same structures the error was 0.34 eV (15%) in HSE06-D3(BJ), 0.43 eV (19%) in rev-vdW-DF2, 0.49 eV (21%) in RPBE. Of 8 differences over 0.3 eV between those cases, r²SCAN+rVV10 had the right sign in 8, and was off by 0.63 eV (39%) on average. Most of the references rest on desorption peaks with an assumed prefactor, and are uncertain by about 15%. The largest misses, on diamond, are each for one mechanism. RPBE has no dispersion term, so can put a state that dispersion binds, as it does a large adsorbed molecule, far too high. The methods' agreement is therefore also counted without it. A value “on a cluster” is a hybrid's on the slab, corrected to the named method on a cluster that is cut from it, and so isn't independent of that hybrid's."], "members": [{"member": "Cl* + H* → HCl(g), at neighbouring atoms of two dimers in one row (Ge–Cl and Ge–H)", "note": "Its own record lists a doubt.", "r²SCAN+rVV10": 2.35, "HSE06-D3(BJ)": 2.35, "rev-vdW-DF2": 1.9, "RPBE": 1.64, "ωB97M-V on a cluster": 2.44}, {"member": "H* + H* → H₂(g), at neighbouring atoms of two dimers in one row (Ge–H and Ge–H)", "r²SCAN+rVV10": 1.66, "HSE06-D3(BJ)": 1.7, "rev-vdW-DF2": 1.3, "RPBE": 1.32}], "agreement": {"margin": 0.03, "all methods but RPBE and ωB97M-V on a cluster": {"on_each_member's_sign": {"agree": 2, "disagree": 0}, "on_each_pair's_order": {"agree": 1, "disagree": 0}}, "all methods": {"on_each_member's_sign": {"agree": 2, "disagree": 0}, "on_each_pair's_order": {"agree": 1, "disagree": 0}}, "HSE06-D3(BJ) against r²SCAN+rVV10": {"on_each_member's_sign": {"agree": 2, "disagree": 0}, "on_each_pair's_order": {"agree": 1, "disagree": 0}, "mean_difference": 0.02, "mean_absolute_difference_as_percent_of_the_mean_size": 1.0, "mean_absolute_difference_in_changes_between_members_as_percent_of_their_mean_size": 5.8}, "rev-vdW-DF2 against r²SCAN+rVV10": {"on_each_member's_sign": {"agree": 2, "disagree": 0}, "on_each_pair's_order": {"agree": 1, "disagree": 0}, "mean_difference": -0.405, "mean_absolute_difference_as_percent_of_the_mean_size": 20.2, "mean_absolute_difference_in_changes_between_members_as_percent_of_their_mean_size": 13.0}, "RPBE against r²SCAN+rVV10": {"on_each_member's_sign": {"agree": 2, "disagree": 0}, "on_each_pair's_order": {"agree": 1, "disagree": 0}, "mean_difference": -0.525, "mean_absolute_difference_as_percent_of_the_mean_size": 26.2, "mean_absolute_difference_in_changes_between_members_as_percent_of_their_mean_size": 53.6}}}, {"quantity": "the reaction energy, in eV", "methods_and_checks": ["Plane-wave PAW DFT on slabs in the DFT code, with no zero-point terms. A learned potential proposed the structures, r²SCAN+rVV10 converged them, and any other method is a single point on those. This sort of step missed our check against measurements. Against 6 measured barriers to the desorption of H₂ from Si, Ge and diamond, and of HCl and HBr from Ge, with zero-point terms added and the lowest of our mechanisms for each, r²SCAN+rVV10 was off by 0.33 eV on average (15% of their mean size), and too high in 4. On the same structures the error was 0.34 eV (15%) in HSE06-D3(BJ), 0.43 eV (19%) in rev-vdW-DF2, 0.49 eV (21%) in RPBE. Of 8 differences over 0.3 eV between those cases, r²SCAN+rVV10 had the right sign in 8, and was off by 0.63 eV (39%) on average. Most of the references rest on desorption peaks with an assumed prefactor, and are uncertain by about 15%. The largest misses, on diamond, are each for one mechanism. RPBE has no dispersion term, so can put a state that dispersion binds, as it does a large adsorbed molecule, far too high. The methods' agreement is therefore also counted without it. A value “on a cluster” is a hybrid's on the slab, corrected to the named method on a cluster that is cut from it, and so isn't independent of that hybrid's."], "members": [{"member": "Cl* + H* → HCl(g), at neighbouring atoms of two dimers in one row (Ge–Cl and Ge–H)", "note": "Its own record lists a doubt.", "r²SCAN+rVV10": 2.35, "HSE06-D3(BJ)": 2.35, "rev-vdW-DF2": 1.9, "RPBE": 1.62, "ωB97M-V on a cluster": 2.44}, {"member": "H* + H* → H₂(g), at neighbouring atoms of two dimers in one row (Ge–H and Ge–H)", "r²SCAN+rVV10": 1.65, "HSE06-D3(BJ)": 1.67, "rev-vdW-DF2": 1.16, "RPBE": 1.06, "ωB97M-V on a cluster": 1.79}], "agreement": {"margin": 0.03, "all methods but RPBE and ωB97M-V on a cluster": {"on_each_member's_sign": {"agree": 2, "disagree": 0}, "on_each_pair's_order": {"agree": 1, "disagree": 0}}, "all methods": {"on_each_member's_sign": {"agree": 2, "disagree": 0}, "on_each_pair's_order": {"agree": 1, "disagree": 0}}, "HSE06-D3(BJ) against r²SCAN+rVV10": {"on_each_member's_sign": {"agree": 2, "disagree": 0}, "on_each_pair's_order": {"agree": 1, "disagree": 0}, "mean_difference": 0.01, "mean_absolute_difference_as_percent_of_the_mean_size": 0.5, "mean_absolute_difference_in_changes_between_members_as_percent_of_their_mean_size": 2.9}, "rev-vdW-DF2 against r²SCAN+rVV10": {"on_each_member's_sign": {"agree": 2, "disagree": 0}, "on_each_pair's_order": {"agree": 1, "disagree": 0}, "mean_difference": -0.47, "mean_absolute_difference_as_percent_of_the_mean_size": 23.5, "mean_absolute_difference_in_changes_between_members_as_percent_of_their_mean_size": 5.7}, "RPBE against r²SCAN+rVV10": {"on_each_member's_sign": {"agree": 2, "disagree": 0}, "on_each_pair's_order": {"agree": 1, "disagree": 0}, "mean_difference": -0.66, "mean_absolute_difference_as_percent_of_the_mean_size": 33.0, "mean_absolute_difference_in_changes_between_members_as_percent_of_their_mean_size": 20.0}, "ωB97M-V on a cluster against r²SCAN+rVV10": {"on_each_member's_sign": {"agree": 2, "disagree": 0}, "on_each_pair's_order": {"agree": 1, "disagree": 0}, "mean_difference": 0.115, "mean_absolute_difference_as_percent_of_the_mean_size": 5.8, "mean_absolute_difference_in_changes_between_members_as_percent_of_their_mean_size": 7.1}}}]}